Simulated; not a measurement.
{"property": "capture of carriers at a defect's level", "host": "wurtzite GaN", "formula": "GaN", "space_group": "P6_3mc", "defect": "Mn on a site of Ga next to O on a site of N", "symbol": "Mn_Ga–O_N", "level": "(+1/0)", "series": ["Capture at the levels of Mn_Ga–O_N in wurtzite GaN", "Capture at the (+1/0) level of Mn_Ga in wurtzite GaN, alone and with a neighbouring defect", "Capture at the (+1/0) level of O_N in wurtzite GaN, alone and with a neighbouring defect"], "method": "Every value is calculated by DFT, and not measured, in our plane-wave PAW DFT code. Each is under its method's name: the screened hybrid HSE06; DD-r²SCAN, which is r²SCAN with a share of 1/ε∞ = 0.184 of unscreened exact exchange; the middle-range hybrid HISS; or plain r²SCAN, whose gap is too narrow. The cell has 156 sites, on r²SCAN's lattice, with one mean-value k-point and smooth cutoffs centred on 510 eV (HSE06 and HISS) and 540 eV (DD-r²SCAN and r²SCAN). Each charge's start came from a search of many sites, shapes and spins in r²SCAN and HSE06, on an earlier build. HSE06 relaxed those starts. To find two states that a downhill path joins, one charge's structure is then given the other charge and relaxed. Each method relaxed both states at those spins, and followed each along the line through the minima, with closed shells kept unpolarised. Lower electronic states were searched for at both minima's structures, and not at the other points. The points take a looser SCF tolerance than the default, which moved a test's energy by under 0.2 meV. Where the carrier leaves its orbital on the defect, the difference of the two curves is extended as a straight line. Levels have Kumagai and Oba's correction (Phys. Rev. B 89, 195205), and count from that method's own band edges. The ions beyond the cell are added, as a second vibration that a point charge displaces, to the relaxation energies, Huang–Rhys factors, light, barriers and cross-sections. Cross-sections follow Alkauskas, Yan and Van de Walle (Phys. Rev. B 90, 075202), on each method's anharmonic curves. All take HSE06's electron–phonon coupling with the bands within 26 meV of the edge, uncorrected for the cell's charge, and a point charge's Sommerfeld factor at HSE06's harmonic mean mass. That analysis is by our own code. There is no spin–orbit coupling, dispersion term, vibrational entropy or narrowing of the gap by vibrations.", "lab_check": {"result": "This kind missed most of the marks that were set before it was compared with measurements. Only its levels passed. The figures are HSE06's, mostly for Si, Ge and GaN, and no gate oxide or silicon nitride was checked.", "levels": "Passed in HSE06 and DD-r²SCAN, and missed in the other two. 55 of 57 were found, and missed by 0.13 eV on average (10% of the gap), and by up to 0.67. DD-r²SCAN's missed by 0.13, HISS's by 0.18 and r²SCAN's by 0.28. Differences within a host missed by 0.14 eV, which is 90% of their mean size, though those over 0.2 eV had the right sign in 93% of pairs. The only three in oxides (Ga₂O₃ and ZnO) were all about 0.4 eV too shallow (34 to 71% of their depth). HSE06's gaps of GaN and AlN are 8% too narrow, and the other hybrids' 5 to 16% too wide. Oxides' gaps may be further off.", "relaxation_energies": "Missed. 20 were too large by 0.17 eV on average (53% of the measured mean), as an offset and not a factor, and the other hybrids' were larger still. In GaN about 0.07 eV of that comes from how the measured ones are defined. Changes within a host were good to 28%, and those over 0.1 eV had the right sign in 96% of pairs. Ten phonon energies were 37% too low, largely as they leave out the ions beyond the cell.", "light": "Missed. All 16 energies were too low, by 0.45 eV on average (17%; DD-r²SCAN's missed by 12% and HISS's by 11%) and by up to 1.3 in ZnO, though changes over 0.2 eV within a host all had the right sign. Ten widths in GaN were within 11% on average, but their order was unreliable.", "cross_sections": "Missed badly. 30 of 44 got a value. The 16 that release under three times their relaxation energy were off by a median factor of 10, and by up to 10⁵. The other 14 were off by a median factor of about 6,000, and by up to 10¹⁰ or more, nearly all too low, as were all 7 at attractive centres.", "barriers": "Missed. The cross-sections' own had a value for only 11, which missed by 0.02 eV on average, or as much as their size. Of the 16 classical barriers on the curves, 8 were under 0.1 eV, and the rest were 0.12 to 2.3 eV. So a high barrier or a small cross-section here doesn't show that the real capture is slow."}, "known_error": "A random sample, of 69 levels of 25 defects, was repeated in HSE06 in a cell about twice as large, at one k-point. In gaps over 2 eV the levels moved by 0.3% of the gap on average, the relaxation energies by 1.5% of their mean and the barriers by 5% of theirs. In narrower gaps those were 1.3%, 7% and 27%, the last mostly in a few cases. Cross-sections typically moved under twofold, but at worst by over 10⁵ (in Ge). By the later, fuller set of those repeats, about one in nine distances between the minima, and one in seven Huang–Rhys factors, moved by 10% or more. Searching 26 crossings in all coordinates changed their barriers by about 20% of their mean, and lowered 5 by over 0.1 eV. In a small cell, VASP's HSE06 repeated 172 sums of the two relaxation energies to 0.3% of their mean in the wider gaps, and to 0.5% in the narrower. In one more it ended in another electronic state, and was 55% higher. A barrier that rests on an extended curve is rough. Searching 61 defects again, with three times the random moves, found a lower state at 7 of their 183 stable charges (4%).", "definitions": "Q is the mass-weighted distance along the straight line from the higher charge's minimum (x = 0) to the lower's (x = 1). A charge's relaxation energy is its energy at the other's structure above its own minimum. Its phonon energy is from the cell's curvature along Q about that minimum, and its Huang–Rhys factor counts the phonons in its relaxation. A barrier on the curves is the least classical energy at which the two states meet, with the carrier at its band's edge. Tunnelling or a crossing off the line can make a real activation energy far lower, and a repulsive centre's field adds to it. Marcus's is (released − λ)²/4λ, for the mean relaxation energy λ, where the two are within twofold. A capture is inverted if it releases more than the final charge's relaxation energy. Light's energies are vertical ones, between the level and that band's edge. They're given where they lie in the gap and both charges keep the carrier on the defect, and don't show that it glows. A width is at half height, for a Gaussian. It takes one vibration along the line for all those in the cell, and so is narrower than they would give wherever soft and stiff ones both take part. A cross-section is for direct capture by many phonons alone, into one final structure, and is the coefficient over √(3kT/m), with the density-of-states mass. It leaves out capture through excited or hydrogen-like states, other vibrations, Auger capture and light, so a real one can be far larger. The carrier is taken to be in its band, though many oxides trap holes by themselves. A host's atom between the sites, with an empty site beside it, has sometimes just swung aside by about 1 Å, with its bonds whole. A small v is a vacancy.", "band_gap_eV": {"HSE06": 3.21, "DD-r²SCAN": 3.69, "HISS": 4.06, "r²SCAN": 2.36}, "level_above_valence_band_eV": {"HSE06": 1.07, "DD-r²SCAN": 1.21, "HISS": 1.13, "r²SCAN": 0.9}, "distance_between_the_minima_u½Å": {"HSE06": 1.51, "DD-r²SCAN": 1.47, "HISS": 1.48, "r²SCAN": 1.46}, "longest_move_of_an_atom_Å": {"HSE06": 0.17, "DD-r²SCAN": 0.16, "HISS": 0.17, "r²SCAN": 0.16}, "part_of_each_relaxation_energy_from_ions_beyond_the_cell_eV": 0.14, "states": [{"charge": 1, "net_spin_μB": 4, "structure_in_HSE06": "One Mn lies on a 4-fold site of Ga, with 3 N at 1.92 to 1.94 Å and 1 O at 2.15 Å. One O lies on a 4-fold site of N, with 3 Ga at 1.99 to 2.00 Å and 1 Mn at 2.15 Å. Those two atoms are 2.15 Å apart.", "relaxation_energy_eV": {"HSE06": 0.67, "DD-r²SCAN": 0.65, "HISS": 0.71, "r²SCAN": 0.59}, "phonon_energy_meV": {"HSE06": 47, "DD-r²SCAN": 47, "HISS": 50, "r²SCAN": 44}, "Huang_Rhys_factor": {"HSE06": 13.0, "DD-r²SCAN": 12.0, "HISS": 13.0, "r²SCAN": 12.0}}, {"charge": 0, "net_spin_μB": 5, "structure_in_HSE06": "One Mn lies on a 4-fold site of Ga, with 3 N at 2.05 Å and 1 O at 2.16 Å. One O lies on a 4-fold site of N, with 3 Ga at 1.97 to 1.98 Å and 1 Mn at 2.16 Å. Those two atoms are 2.16 Å apart.", "relaxation_energy_eV": {"HSE06": 0.77, "DD-r²SCAN": 0.76, "HISS": 0.85, "r²SCAN": 0.67}, "phonon_energy_meV": {"HSE06": 47, "DD-r²SCAN": 48, "HISS": 51, "r²SCAN": 45}, "Huang_Rhys_factor": {"HSE06": 15.0, "DD-r²SCAN": 14.0, "HISS": 16.0, "r²SCAN": 13.0}}], "electron_capture": {"reaction": "Mn_Ga–O_N(+1) + e⁻ → Mn_Ga–O_N(0)", "centre": "attractive", "energy_released_eV": {"HSE06": 2.14, "DD-r²SCAN": 2.48, "HISS": 2.93, "r²SCAN": 1.47}, "barrier_rests_on_an_extended_curve_in": "r²SCAN", "Marcus's_barrier_eV": {"HSE06": 0.71, "DD-r²SCAN": 1.12, "HISS": 1.48, "r²SCAN": 0.28}, "emitted_light_eV": {"HSE06": 1.38, "DD-r²SCAN": 1.71, "HISS": 2.08, "r²SCAN": 0.8}, "its_width_at_0_K_eV": {"HSE06": 0.5, "DD-r²SCAN": 0.5, "HISS": 0.54, "r²SCAN": 0.46}, "absorbed_light_that_frees_the_carrier_eV": {"HSE06": 2.81, "DD-r²SCAN": 3.12, "HISS": 3.64, "r²SCAN": 2.05}, "doubts_on_the_cross_section": "An attractive centre often captures much faster through its hydrogen-like states.", "direct_multiphonon_cross_section_at_300_K_cm²": {"HSE06": 6e-20, "DD-r²SCAN": 3.7e-22, "HISS": 4.9e-24, "r²SCAN": 4.3e-17}, "its_range_among_the_hybrids_in_decades": 4.1, "in_HSE06": {"coupling_eV_per_u½Å": 0.016, "coupling_taken_at": "Mn_Ga–O_N(0)", "Sommerfeld_factor_at_300_K": 7.4, "coefficient_at_300_K_cm³_per_s": 1.6e-12, "cross_section_cm²": {"150 K": 2.6e-20, "450 K": 2.3e-19}, "its_activation_energy_near_300_K_eV": 0.07}}, "hole_capture": {"reaction": "Mn_Ga–O_N(0) + h⁺ → Mn_Ga–O_N(+1)", "centre": "neutral", "energy_released_eV": {"HSE06": 1.07, "DD-r²SCAN": 1.21, "HISS": 1.13, "r²SCAN": 0.9}, "barrier_rests_on_an_extended_curve_in": "HSE06, DD-r²SCAN, HISS and r²SCAN", "barrier_on_the_curves_eV": {"HSE06": 0.08, "HISS": 0.08, "r²SCAN": 0.05}, "Marcus's_barrier_eV": {"HSE06": 0.04, "DD-r²SCAN": 0.09, "HISS": 0.04, "r²SCAN": 0.03}, "emitted_light_eV": {"HSE06": 0.41, "DD-r²SCAN": 0.57, "HISS": 0.42, "r²SCAN": 0.31}, "its_width_at_0_K_eV": {"DD-r²SCAN": 0.41}, "absorbed_light_that_frees_the_carrier_eV": {"HSE06": 1.84, "DD-r²SCAN": 1.98, "HISS": 1.98, "r²SCAN": 1.57}, "direct_multiphonon_cross_section_at_300_K_cm²": {"HSE06": 2.3e-17, "DD-r²SCAN": 4.9e-18, "HISS": 2.1e-17, "r²SCAN": 3.8e-17}, "its_range_among_the_hybrids_in_decades": 0.7, "in_HSE06": {"coupling_eV_per_u½Å": 0.0037, "coupling_taken_at": "Mn_Ga–O_N(+1)", "Sommerfeld_factor_at_300_K": 1.0, "coefficient_at_300_K_cm³_per_s": 2.3e-10, "cross_section_cm²": {"150 K": 2.4e-17, "450 K": 2.4e-17}, "its_activation_energy_near_300_K_eV": 0.0}}, "agreement_between_methods": {"the_level_lies": {"in the gap's lower half": "HSE06, DD-r²SCAN, HISS and r²SCAN"}, "the_lower_barrier_on_the_curves_is": {"the hole's": "HSE06, DD-r²SCAN, HISS and r²SCAN"}, "the_electron's_capture_is": {"inverted": "HSE06, DD-r²SCAN, HISS and r²SCAN"}, "the_hole's_capture_is": {"inverted": "HSE06, DD-r²SCAN, HISS and r²SCAN"}, "range_of_λ_among_the_hybrids_as_percent_of_its_mean": 10}, "atoms_in_HSE06": {"orbital_that_takes_the_carrier": "By Löwdin's projections at x = 0.5 and one k-point, which can make like atoms differ, it has 41% on Mn1 (mostly d), 24% on N1 (mostly p), 10% on N2 (mostly p) and 9% on N3 (mostly p), and 3% on the half of the atoms that is furthest from the defect.", "bonds_and_near_distances_that_change_most_Å_from_+1_to_0": ["N1–Mn1 1.923 → 2.052", "N2–Mn1 1.935 → 2.047", "N3–Mn1 1.936 → 2.047", "N1–Ga6 1.980 → 1.903", "Ga4–N2 1.978 → 1.912", "Ga5–N3 1.977 → 1.911"], "columns": "atom | place at x = 0, in Å from the defect's middle | move to x = 1, in Å | moments at x = 0 and 1, in μB | Bader charges likewise", "nearest_atoms": ["Mn1 | 0.89 0.51 0.33 | -0.06 -0.04 0.03 | 3.73 4.44 | 1.58 1.35", "O1 | -0.89 -0.51 -0.33 | -0.06 -0.03 -0.02 | 0.07 0.07 | -1.38 -1.39", "N1 | 0.82 0.47 2.25 | -0.04 -0.02 0.16 | -0.04 0.07 | -1.58 -1.72", "N2 | 2.42 -0.52 -0.25 | 0.06 -0.01 -0.07 | 0.04 0.07 | -1.66 -1.72", "N3 | 0.76 2.35 -0.26 | 0.02 0.05 -0.07 | 0.04 0.07 | -1.67 -1.72", "Ga1 | -2.46 0.49 0.36 | 0.00 -0.01 0.01 | 0.01 0.01 | 1.73 1.73", "Ga2 | -0.81 -2.38 0.36 | -0.01 0.00 0.01 | 0.01 0.01 | 1.73 1.73", "Ga3 | -0.82 -0.48 -2.33 | 0.01 0.01 0.00 | 0.01 0.01 | 1.73 1.73", "Ga4 | 2.39 -0.48 -2.23 | 0.01 0.01 0.00 | 0.01 0.02 | 1.69 1.69", "Ga5 | 0.78 2.31 -2.23 | 0.01 0.01 0.00 | 0.01 0.02 | 1.69 1.69", "Ga6 | -0.79 -0.46 2.92 | 0.00 0.00 0.05 | 0.01 0.02 | 1.69 1.69"]}, "curves_in_HSE06": {"columns": "x | Q in u½Å | the cell's energy in eV above its own minimum, of Mn_Ga–O_N(+1) | of Mn_Ga–O_N(0). Brackets mark a point that the curve leaves out, as one charge's electrons are changing their state there or before it, and a dash one that wasn't obtained.", "points": ["-1.93 | -2.92 | 2.614 | (5.168)", "-1.45 | -2.19 | 1.414 | (3.862)", "-0.97 | -1.47 | 0.616 | 2.507", "-0.50 | -0.75 | 0.153 | 1.421", "0.00 | 0.00 | 0.000 | 0.623", "0.25 | 0.38 | 0.036 | 0.347", "0.50 | 0.75 | 0.139 | 0.153", "0.75 | 1.13 | 0.304 | 0.038", "1.00 | 1.51 | 0.522 | 0.000", "1.48 | 2.23 | (1.034) | 0.135", "2.02 | 3.04 | – | 0.590", "2.58 | 3.89 | – | 1.389", "3.18 | 4.81 | – | 2.588"]}, "host_crystal": {"primitive_cell_Å": ["3.1839 0.0000 0.0000", "-1.5920 2.7574 0.0000", "0.0000 0.0000 5.1846"], "supercell_matrix": [[3, -1, 1], [-2, -3, 2], [1, -2, -2]], "nearest_image_Å": 12.6, "means_over_directions_in_r²SCAN": {"optical_permittivity": 5.43, "static_permittivity": 9.95, "mean_longitudinal_optical_phonon_meV": 91}, "masses_of_one_band_and_valley_in_HSE06": {"electron": {"density_of_states": 0.2, "harmonic_mean": 0.2}, "hole": {"density_of_states": 1.4, "harmonic_mean": 0.51}}}, "run_times": ["HSE06 relaxation and search for lower electronic states in our DFT code, 3 runs (156 atoms): 31 to 60 s each on one H100.", "HSE06 in our DFT code: both charges' relaxations, the points of both curves, and the searches for lower electronic states (156 atoms): 321 s on one H100.", "HSE06 relaxation of the perfect supercell, and band edges in the primitive cell, in our DFT code (156 atoms): 16 s on one H200.", "HSE06 electron–phonon couplings with the band edges in our DFT code (156 atoms): 183 s on one H100.", "DD-r²SCAN in our DFT code: both charges' relaxations, the points of both curves, and the searches for lower electronic states (156 atoms): 303 s on one H100.", "DD-r²SCAN relaxation of the perfect supercell, and band edges in the primitive cell, in our DFT code (156 atoms): 14 s on one H200.", "HISS in our DFT code: both charges' relaxations, the points of both curves, and the searches for lower electronic states (156 atoms): 370 s on one H100.", "HISS relaxation of the perfect supercell, and band edges in the primitive cell, in our DFT code (156 atoms): 27 s on one H200.", "r²SCAN in our DFT code: both charges' relaxations, the points of both curves, and the searches for lower electronic states (156 atoms): 1,475 s on 32 vCPUs (AMD EPYC 9755).", "r²SCAN relaxation of the perfect supercell, and band edges in the primitive cell, in our DFT code (156 atoms): 72 s on 32 vCPUs (Intel Xeon)."]}